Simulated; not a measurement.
{"formula": "SrNb4O6", "space_group": "P4/mmm", "property": "phonon spectrum", "method": {"name": "harmonic phonons by finite displacements in r²SCAN", "program": "The DFT code for the forces and phonopy 4.13 for the interpolation, with our own scripts for the force constants and sums", "known_error": "In our tests on crystals that r²SCAN makes metals without moments, the entropy at 298 K was typically 2% from the measured one and at worst 13% too low (13 crystals), the highest optical frequency at Γ, without any longitudinal shift, typically 4% and at worst 14% (14), and the zone's boundary wasn't tested."}, "notes": ["The force constants are from frozen waves at 8 distinct wavevectors, on a superlattice that is at least 11 Å across. The softest waves were calculated again with more k-points.", "The electrons are smeared by 0.15 eV, which weakens any anomaly that comes from the Fermi surface.", "The sums over the modes are given whether or not the crystal survives to each temperature, and leave out anharmonicity, thermal expansion and the electrons' part.", "The k-points can move a metal's low modes far: in our tests a denser mesh raised one by half in one metal, and made a large imaginary one real in another.", "An instability that the Fermi surface causes between the calculated wavevectors could be missed, as could a weak one to a uniform strain.", "The Debye temperature is that of a Debye spectrum with the same mean frequency, and can lie far from the usual one, which rests on the sound waves.", "The dispersion's lines are in the reciprocal axes of the conventional cell, and run from Γ up to the wave that doubles the primitive cell. A point with * is interpolated, which is least sure for the lowest branches, and can make a real mode imaginary."], "caution": "Some of these results are doubtful; see the notes after them.", "values": {"has_imaginary_modes": null, "highest_frequency_cm-1": 748, "optical_frequencies_at_gamma_cm-1": [53, 53, 60, 60, 82, 82, 89, 89, 93, 115, 136, 136, 152, 159, 159, 166, 174, 174, 180, 184, 184, 192, 197, 197, 218, 224, 224, 260, 271, 271, 273, 275, 300, 303, 303, 303, 312, 312, 313, 313, 318, 318, 404, 445, 448, 477, 477, 491, 494, 516, 516, 526, 526, 526, 526, 537, 537, 538, 538, 543, 550, 647, 721], "frequencies_at_zone_boundary_cm-1": {"A": [13, 50, 50, 72, 72, 81, 93, 95, 95, 144, 144, 163, 166, 167, 167, 177, 191, 194, 197, 199, 205, 205, 205, 205, 233, 264, 267, 267, 269, 269, 277, 277, 279, 281, 302, 319, 323, 323, 323, 323, 373, 373, 375, 376, 396, 397, 471, 471, 478, 478, 530, 530, 546, 554, 554, 556, 586, 595, 626, 626, 626, 633, 633, 642, 655, 748], "M": [13, 41, 41, 72, 72, 81, 93, 93, 93, 157, 157, 161, 161, 163, 166, 175, 189, 191, 199, 203, 203, 205, 205, 205, 232, 264, 269, 269, 269, 269, 275, 275, 277, 281, 302, 319, 323, 324, 325, 325, 372, 372, 372, 379, 392, 399, 472, 472, 477, 477, 530, 530, 546, 555, 555, 555, 586, 597, 622, 626, 626, 633, 633, 645, 653, 748], "Z": [31, 31, 39, 39, 68, 70, 70, 71, 71, 73, 88, 88, 122, 123, 147, 147, 153, 153, 175, 177, 177, 186, 186, 187, 187, 191, 193, 218, 226, 226, 257, 271, 272, 272, 275, 300, 304, 304, 304, 312, 312, 314, 314, 318, 318, 407, 445, 449, 477, 477, 484, 499, 516, 516, 526, 526, 526, 526, 537, 537, 538, 538, 543, 550, 645, 724], "X": [46, 71, 72, 82, 84, 88, 113, 117, 128, 130, 142, 146, 149, 151, 151, 165, 170, 181, 182, 185, 186, 210, 217, 220, 232, 237, 250, 252, 262, 262, 267, 272, 276, 279, 286, 289, 293, 294, 314, 315, 330, 337, 360, 370, 376, 406, 451, 462, 466, 480, 488, 496, 517, 524, 525, 533, 535, 539, 542, 557, 558, 609, 633, 637, 645, 727], "R": [51, 71, 72, 83, 84, 88, 116, 116, 132, 134, 136, 140, 146, 153, 155, 157, 165, 170, 186, 197, 204, 205, 205, 217, 238, 242, 248, 252, 259, 264, 267, 274, 276, 276, 286, 289, 293, 293, 314, 315, 330, 337, 359, 372, 377, 405, 451, 457, 473, 477, 491, 492, 517, 525, 525, 533, 535, 539, 542, 554, 562, 609, 632, 637, 645, 727]}, "dispersion_cm-1": {"(ζ, 0, 0)": {"ζ = 0": [0, 0, 0, 53, 53, 60, 60, 82, 82, 89, 89, 93, 115, 136, 136, 152, 159, 159, 166, 174, 174, 180, 184, 184, 192, 197, 197, 218, 224, 224, 260, 271, 271, 273, 275, 299, 303, 303, 303, 312, 312, 313, 313, 318, 318, 404, 445, 448, 477, 477, 491, 494, 516, 516, 526, 526, 526, 526, 537, 537, 539, 539, 543, 550, 647, 721], "ζ = 1/4*": [64, 69, 69, 72, 84, 85, 92, 103, 108, 117, 117, 134, 139, 144, 150, 158, 162, 176, 178, 187, 191, 196, 200, 209, 213, 224, 227, 228, 230, 235, 248, 268, 275, 278, 287, 287, 301, 301, 305, 315, 318, 324, 335, 344, 350, 396, 452, 457, 471, 484, 488, 495, 519, 527, 527, 538, 538, 539, 543, 544, 545, 566, 591, 599, 639, 724], "ζ = 1/2": [46, 71, 72, 82, 84, 88, 113, 117, 128, 130, 142, 146, 149, 151, 151, 165, 170, 181, 182, 185, 186, 210, 217, 220, 232, 237, 250, 252, 262, 262, 267, 272, 276, 279, 286, 289, 293, 294, 314, 315, 330, 337, 360, 370, 376, 406, 451, 462, 466, 480, 488, 496, 517, 524, 525, 533, 535, 539, 542, 557, 558, 609, 633, 637, 645, 727]}, "(ζ, ζ, 0)": {"ζ = 0": [0, 0, 0, 53, 53, 60, 60, 82, 82, 89, 89, 93, 115, 136, 136, 152, 159, 159, 166, 174, 174, 180, 184, 184, 192, 197, 197, 218, 224, 224, 260, 271, 271, 273, 275, 299, 303, 303, 303, 312, 312, 313, 313, 318, 318, 404, 445, 448, 477, 477, 491, 494, 516, 516, 526, 526, 526, 526, 537, 537, 539, 539, 543, 550, 647, 721], "ζ = 1/4": [63, 76, 76, 82, 85, 90, 105, 119, 132, 135, 137, 140, 157, 164, 165, 175, 176, 190, 192, 194, 202, 209, 210, 222, 234, 236, 236, 241, 243, 252, 252, 259, 271, 274, 276, 289, 289, 298, 302, 314, 341, 347, 347, 362, 369, 389, 458, 463, 484, 489, 497, 511, 532, 537, 542, 543, 555, 560, 564, 586, 587, 593, 593, 601, 634, 729], "ζ = 1/2": [13, 41, 41, 72, 72, 81, 93, 93, 93, 157, 157, 161, 161, 163, 166, 175, 189, 191, 199, 203, 203, 205, 205, 205, 232, 264, 269, 269, 269, 269, 275, 275, 277, 281, 302, 319, 323, 324, 325, 325, 372, 372, 372, 379, 392, 399, 472, 472, 477, 477, 530, 530, 546, 555, 555, 555, 586, 597, 622, 626, 626, 633, 633, 645, 653, 748]}, "(0, 0, ζ)": {"ζ = 0": [0, 0, 0, 53, 53, 60, 60, 82, 82, 89, 89, 93, 115, 136, 136, 152, 159, 159, 166, 174, 174, 180, 184, 184, 192, 197, 197, 218, 224, 224, 260, 271, 271, 273, 275, 299, 303, 303, 303, 312, 312, 313, 313, 318, 318, 404, 445, 448, 477, 477, 491, 494, 516, 516, 526, 526, 526, 526, 537, 537, 539, 539, 543, 550, 647, 721], "ζ = 1/4*": [18, 18, 38, 48, 48, 64, 64, 78, 78, 88, 88, 88, 117, 137, 141, 141, 157, 157, 173, 175, 175, 184, 184, 185, 193, 193, 193, 218, 225, 225, 258, 272, 272, 272, 275, 300, 303, 304, 304, 312, 312, 313, 313, 318, 318, 405, 445, 449, 477, 477, 487, 497, 516, 516, 526, 526, 526, 526, 537, 537, 538, 538, 543, 550, 646, 722], "ζ = 1/2": [31, 31, 39, 39, 68, 70, 70, 71, 71, 73, 88, 88, 122, 123, 147, 147, 153, 153, 175, 177, 177, 186, 186, 187, 187, 191, 193, 218, 226, 226, 257, 271, 272, 272, 275, 300, 304, 304, 304, 312, 312, 314, 314, 318, 318, 407, 445, 449, 477, 477, 484, 499, 516, 516, 526, 526, 526, 526, 537, 537, 538, 538, 543, 550, 645, 724]}}, "density_of_states": {"bin_width_cm-1": 40, "percent_of_modes": [0, 6, 8, 8, 11, 9, 10, 10, 4, 4, 0, 4, 4, 11, 4, 5, 1, 0, 2]}, "mean_frequency_cm-1": 316, "mean_frequency_by_element_cm-1": {"Sr": 88, "Nb": 220, "O": 418}, "debye_temperature_of_the_mean_frequency_K": 606, "widest_gap_cm-1": 66, "branch_groups": [{"branches": 46, "range_cm-1": [0, 407], "kinetic_energy_percent": {"Nb": 50, "O": 37, "Sr": 13}}, {"branches": 19, "range_cm-1": [445, 655], "kinetic_energy_percent": {"O": 95}}, {"branches": 1, "range_cm-1": [721, 748], "kinetic_energy_percent": {"O": 100}}], "zero_point_energy_meV_per_atom": 58.8, "vibrational_free_energy_meV_per_atom": {"50 K": 59, "100 K": 57, "200 K": 46, "298 K": 28, "600 K": -67, "1000 K": -249}, "vibrational_entropy_J_per_K_mol_atoms": {"50 K": 1.5, "100 K": 5.7, "200 K": 14.5, "298 K": 21.8, "600 K": 37.2, "1000 K": 49.5}, "isochoric_heat_capacity_J_per_K_mol_atoms": {"50 K": 3.4, "100 K": 9.0, "200 K": 16.5, "298 K": 20.1, "600 K": 23.5, "1000 K": 24.4}, "isochoric_specific_heat_at_298_K_J_per_g_K": 0.397, "mean_on_site_force_constant_N_per_m": {"Sr": 50, "Nb": 309, "O": 190}, "rms_displacement_along_one_axis_at_298_K_Å": null, "rms_displacement_along_one_axis_at_0_K_Å": null, "rms_displacement_by_axis_at_298_K_Å": null}, "structure": {"cell": {"a": 4.172, "c": 16.238}, "sites": [["Sr", "2g", 0, 0, 0.125], ["Nb", "1c", 0.5, 0.5, 0], ["Nb", "1d", 0.5, 0.5, 0.5], ["Nb", "2h", 0.5, 0.5, 0.2485], ["Nb", "4i", 0, 0.5, 0.3685], ["O", "2e", 0, 0.5, 0.5], ["O", "2f", 0, 0.5, 0], ["O", "2g", 0, 0, 0.3738], ["O", "2h", 0.5, 0.5, 0.119], ["O", "4i", 0, 0.5, 0.2378]], "relaxed_in": "r²SCAN", "starting_structure": "a calculated one from the Materials Project"}, "ground_state": {"method": "r²SCAN", "program": "dft", "energy_above_hull_meV_per_atom": 12, "magnetic_order": "none"}, "notes_on_the_results": {"notes": ["The mode of 13 cm⁻¹ at A is within the calculation's noise of zero, and so might be imaginary.", "The zone's boundary is listed only where a wave doubles the cell. The softest mode there has 100% of its kinetic energy on O, and moves the atoms mostly perpendicular to c. O moves furthest.", "A mode at Γ or on the zone's boundary is too soft, beside the calculation's noise, to be sure of its frequency or that it's real, so the displacements are unsettled and may be far off, and the sums at 50 to 200 K are less sure than the rest.", "It's calculated as a metal, without LO–TO splitting, so if the real crystal has a gap, the top of each band of modes may be too low.", "The remaining notes are on the crystal's structure and ground state.", "Another structure of this formula, in space group P4/mmm too but with its atoms arranged differently, lies 7 meV per atom below the crystal."]}, "run_times": {"this_property": ["r²SCAN single point, 130 runs: from 12 s (22 atoms, 288 k-points) to 9.3 min (88 atoms, 72 k-points) on 16 vCPUs (AMD EPYC), summing to 8.2 h.", "phonopy, phonon spectrum and thermal properties from given force constants (22 atoms): 3 s on 4 vCPUs (AMD EPYC).", "phonopy, phonon density of states from given force constants (22 atoms): 2 s on 4 vCPUs (AMD EPYC).", "phonopy, phonon dispersion from given force constants (22 atoms): 2 s on 4 vCPUs (AMD EPYC).", "Together these used 131 vCPU-hours."]}}